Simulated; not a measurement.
{"formula": "NbPd6Au5", "space_group": "Cmmm", "property": "band gap", "method": {"name": "HSE06, without phonons or spin–orbit coupling", "program": "dft", "known_error": "In our tests HSE06 closed several narrow gaps, of up to 0.3 eV, and an optical one of 0.75 eV. A zero can also be false where the real crystal has a lower symmetry."}, "structure": {"cell": {"a": 4.059, "b": 12.223, "c": 7.783}, "sites": [["Nb", "2a", 0, 0, 0], ["Pd", "4l", 0, 0.5, 0.2377], ["Pd", "8n", 0, 0.1622, 0.2444], ["Au", "2d", 0, 0, 0.5], ["Au", "4i", 0, 0.334, 0], ["Au", "4j", 0, 0.334, 0.5]], "relaxed_in": "r²SCAN", "starting_structure": "a calculated one from the Alexandria database"}, "values": {"band_gap_eV": 0.0, "band_gap_with_spin_orbit_eV": null}, "ground_state": {"method": "r²SCAN", "program": "dft", "energy_above_hull_meV_per_atom": 0, "band_gap_eV": 0.0, "band_gap_with_spin_orbit_eV": 0.0, "magnetic_order": "none"}, "notes_on_the_results": {"notes": ["HSE06 with spin–orbit coupling wasn't run, since so plain a metal would have no gap with it either."]}, "run_times": {"this_property": ["HSE06 single point with band energies (12 atoms, 96 k-points, bands at 10 k-points): 52 s on 16 vCPUs (AMD EPYC)."]}}